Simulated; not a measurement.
{"formula": "Hg3AsS4Br", "space_group": "P6_3mc", "property": "relaxed structure and ground state", "method": {"name": "rVV10", "program": "VASP 6.6.1", "in_general": "The crystal is relaxed with density functional theory in VASP, a plane-wave PAW code, using rVV10, a nonlocal van der Waals functional, with spin. DFT starts from a learned potential's guess (PET-MAD or PET-OMat) where that lies near the starting structure, and from the starting structure too where the guess goes far. A few collinear magnetic orders are tried wherever a moment survives, and the relaxation keeps the starting symmetry unless such an order lowers it. All this is at 0 K, for perfectly ordered crystals, without zero-point energy, spin–orbit coupling or a Hubbard U. VASP gives the energies, forces and stresses, and our own optimiser moves the atoms and the cell, with the stress corrected for the finite cutoff."}, "structure": {"cell": {"a": 7.643, "c": 9.263}, "sites": [["Hg", "6c", 0.4955, 0.5045, 0], ["As", "2a", 0, 0, 0.0176], ["S", "2b", "1/3", "2/3", 0.143], ["S", "6c", 0.1481, 0.8519, 0.3817], ["Br", "2b", "1/3", "2/3", 0.7232]], "relaxed_in": "rVV10", "starting_structure": "a measured one from the Crystallography Open Database", "before_relaxation": {"space_group": "P6_3mc", "cell": {"a": 7.43, "c": 9.364}, "sites": [["Hg", "6c", 0.4954, 0.5046, 0], ["As", "2a", 0, 0, 0.018], ["S", "2b", "1/3", "2/3", 0.137], ["S", "6c", 0.1488, 0.8512, 0.3852], ["Br", "2b", "1/3", "2/3", 0.7216]]}}, "values": {"volume_Å3_per_atom": 26.03, "density_g_per_cm3": 6.27, "formation_energy_eV_per_atom": -0.2, "band_gap_eV": 1.17, "least_direct_gap_eV": 1.43, "magnetic_order": "none"}, "measured": ["Measured at an unlisted temperature: a = 7.430 Å and c = 9.364 Å (Inorganic Chemistry, 2000; COD 4321634). The relaxed volume is 4.7% larger. In the measured cell, the relaxed fractional coordinates put every atom within 0.06 Å of its measured place."], "notes_on_the_results": {"notes": ["Relaxed Hg₃AsS₄Br: space group P6_3mc, 18 atoms in the primitive cell, 26.03 Å³ per atom, 6.27 g/cm³", "Neighbours: Hg has 3 S (1 at 2.52 and 2 at 2.61 Å) and 2 Br at 3.07 and 3.34 Å. As has 3 S at 2.33 Å [AsS₃ trigonal pyramid]. S1 has 3 Hg at 2.52 Å. S2 has 1 As at 2.33 Å and 2 Hg at 2.61 Å. Br has 6 Hg (3 at 3.07 and 3 at 3.34 Å). The shortest Hg–Hg distance is 3.72 Å.", "Formation energy: −0.200 eV per atom, from bcc Hg (space group Im-3m; rVV10 puts this form 18 meV per atom lower than α-Hg), grey As (space group R-3m), orthorhombic S₈ (space group Fddd) and solid Br₂ (space group Cmce).", "Magnetism: no moments survive from a start with parallel spins.", "Band gap (rVV10): 1.17 eV, indirect, from a point near k = (0.28, 0.17, 0) to a point near k = (0, 0, 0.27). The least direct gap is 1.43 eV, at Γ. Here k is in the reciprocal axes of the conventional cell."]}, "run_times": {"this_calculation": ["The learned potential PET-MAD, first guess at the structure, which DFT may not use (18 atoms): 10 s on 4 vCPUs (AMD EPYC).", "VASP, rVV10 single point (18 atoms, 18 k-points, spin-polarised, light settings): 62 s on 32 vCPUs (Intel Xeon).", "The learned potential PET-OMat, finite-difference Hessian to precondition DFT's relaxation, 2 runs (18 atoms): 11 to 12 s each on 4 vCPUs (AMD EPYC).", "VASP, rVV10 relaxation, 2 runs (18 atoms): 6.2 min (4×4×4 k-mesh, 3 steps) and 8.8 min (18 k-points, 5 steps) on 32 vCPUs (AMD EPYC).", "VASP, rVV10 single point with band energies (18 atoms, 3×3×3 k-mesh, bands at 58 k-points): 5.1 min on 32 vCPUs (AMD EPYC).", "Together these used 11 vCPU-hours."]}}